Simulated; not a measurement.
{"formula": "Y3BiO3", "space_group": "C2/m", "property": "point defect", "of": {"defect": "Cl on O's site", "site": ["O", "4i", 0.0623, 0, 0.1911]}, "method": {"name": "r²SCAN supercell at one k-point, searched from several starting structures in PBEsol, corrected for its size, and set against HSE06's band edges", "program": "VASP 6.6.1, with our DFT code for the band edges and the permittivity, and pydefect 0.10.1 for the correction"}, "notes": ["Cl₂ and O₂ are taken as no richer than at 1000 K and 1 bar, and all else is at 0 K."], "caution": "Some of these results are doubtful; see the notes after them.", "structure": {"cell": {"a": 13.114, "b": 3.897, "c": 11.737, "beta": 118.43}, "sites": [["Y", "4i", 0.1221, 0, 0.4403], ["Y", "4i", 0.1291, 0, 0.9038], ["Y", "4i", 0.3459, 0, 0.795], ["Bi", "4i", 0.3815, 0, 0.3197], ["O", "4i", 0.0623, 0, 0.1911], ["O", "4i", 0.3108, 0, 0.5922], ["O", "4i", 0.3374, 0, 0.9857]], "relaxed_in": "r²SCAN", "starting_structure": "a guess, made by putting other elements into another crystal's structure, and relaxing or resizing it with learned potentials"}, "values": {"host_band_gap_eV": 0.71, "stable_charges": [1, 0, -1], "transition_levels": [{"charges": "+1/0", "above_valence_band_eV": 0.19, "below_conduction_band_eV": 0.52}, {"charges": "0/-1", "above_valence_band_eV": 0.32, "below_conduction_band_eV": 0.39}], "formation_energy_with_fermi_level_at_valence_band_top_eV": {"+1": 1.13, "0": 1.32, "-1": 1.64}, "formation_energy_with_fermi_level_in_mid_gap_eV": 1.29, "growth_for_these_energies": {"favours_the_defect": "most", "chemical_potentials_from_elements_at_0_K_eV": {"Cl": -3.85, "O": -6.4}, "in_equilibrium_with": ["the phases into which the crystal would decompose, in its place", "solid YBi from the Materials Project", "solid Y₂O₃ from the Materials Project", "solid Y₅Bi₃ from the Materials Project", "solid YOCl from the Materials Project"]}, "unpaired_electrons": {"+1": 0, "0": 1, "-1": 0}, "capture_of_a_carrier": {"charge_before": 0, "captures": "electron", "zero_phonon_line_eV": 0.39, "relaxation_energy_eV": 0.33, "mean_phonon_energy_meV": 25, "huang_rhys_factor": 13.0, "classical_barrier_to_nonradiative_capture_eV": 0.0, "emission_peak_if_radiative_eV": null, "emission_width_at_300_K_eV": null}}, "ground_state": {"method": "r²SCAN", "program": "our DFT code", "energy_above_hull_meV_per_atom": 36, "magnetic_order": "none"}, "notes_on_the_results": {"notes": ["Charges from +1 to −1 were calculated, in a supercell of 70 atoms whose images lie 11.7 Å apart. There, at one mean-value k-point, away from Γ, VASP relaxed 14 defect structures with PBEsol, and then, with r²SCAN, the best at each charge that the defect held. A relaxation stops, often at its first step in the second functional, once it is predicted to gain under 4 meV more in the first or 8 meV in the second, and that gain is counted. One that runs out of steps may have up to 50 meV left. The size correction (after Kumagai and Oba) uses a static permittivity of 21 to 29 by axis. Of three sites it is on the one that is lowest at a charge of +1, by 0.22 and 0.70 eV in PBEsol. Its other charges were started only there, and on another site its levels may differ.", "Aligned by the mean electrostatic potential, HSE06's valence-band top lies 0.10 eV below r²SCAN's, and its conduction-band bottom 0.16 eV above r²SCAN's, whose gap is 0.45 eV with the supercell's settings. These values leave out spin–orbit coupling, which hardly changes the ground state's gap. Unless it is said below, a deep level stays put while those edges move, so its depth changes by that edge's shift.", "At a charge of +1, it has 4 Y at 2.62 to 3.00 Å and 2 O at 3.08 Å, where O had 4 Y at 2.21 to 2.64 Å (of which 1 Y is now 3.66 Å away), and lies 0.9 Å off the site. At a charge of 0, with one unpaired electron and 55% of the atoms' spin on two Y, it has 4 Y at 2.62 to 2.73 Å and 5 O at 2.90 to 3.14 Å, where O had 4 Y at 2.21 to 2.64 Å (of which 1 Y is now 4.11 Å away), and lies 1.4 Å off the site. At a charge of −1, it has 4 Y at 2.60 to 2.74 Å and 5 O at 2.77 to 3.09 Å, where O had 4 Y at 2.21 to 2.64 Å (of which 1 Y is now 4.29 Å away), and lies 1.6 Å off the site.", "These energies put the crystal 36 meV per atom above its competing phases of other formulas, so it is taken as level with them, which narrows the chemical potentials' range or fixes them.", "At a charge of 0 the defect can capture an electron from the conduction-band bottom, which frees 0.39 eV. The atoms then move, by 3.2 amu^½ Å in mass-weighted distance, and give 0.33 eV to phonons, so the emission peaks at 0.06 eV. Of that relaxation, 0.11 eV is the correction for the cell's size, mostly for the ions' polarisation beyond it. The motion and its forces are only those within the cell. By the forces that set off that motion, the phonons' mean energy is 25 meV, and so the Huang–Rhys factor is 13. That makes the band 0.22 eV wide at half its height in the cold, and 0.32 eV at 300 K. The two states' parabolas cross 0.00 eV up, which is the classical barrier to capture without light. Any error in HSE06's gap passes into these energies. Stiff modes rule the phonons' mean energy, so the Huang–Rhys factor is a lower bound. By these energies so much of what the capture frees goes to phonons that it would hardly give light, so its peak and width are only for information. In our tests in GaN, this method's emission peaks were 0.15 to 0.9 eV too low.", "Not every starting structure settled in the search for a distortion that traps a hole at a charge of −1, so a lower state at a charge of 0 may have been missed.", "The charge 0 is stable by only 0.07 eV, which is within this method's error, so it may not be stable at all. Only the nearest neighbours are listed, so longer bonds may be left out.", "The remaining notes are on the crystal's structure and ground state.", "In r²SCAN, a gap as narrow as this crystal's is often half the real one, or less."], "on_the_method": {"known_error": "Twenty donors' levels were 0.15 eV from measured ones on average, but the seven deeper than 0.1 eV were 0.4 off and the worst 1.4; formation energies were 0.5 eV off for Schottky and Frenkel pairs, nearly all in halides, and a like calculation of neutral oxygen vacancies was 0.8 eV off."}}, "run_times": {"this_property": ["Our DFT code, r²SCAN single point (14 atoms, 36 k-points): 9 s on 4 vCPUs (AMD EPYC).", "Our DFT code, HSE06 single point with band energies, 2 runs (14 atoms, 81 k-points): 3.1 min (bands at 3 k-points) and 4.1 min (bands at 1 k-point) on 16 vCPUs (AMD EPYC).", "Our DFT code, r²SCAN single point with band energies (14 atoms, 100 k-points, bands at 4 k-points): 19 s on 4 vCPUs (AMD EPYC).", "Our DFT code, r²SCAN DFPT Γ-point phonons, permittivity and Born charges with their ground state (14 atoms, 108 k-points, 192-point k-mesh for the density and further k-points of its own for the field's response): 4.4 min on 16 vCPUs (AMD EPYC).", "pydefect, finite-size charge corrections, 15 runs: 2 to 3 s each on 4 vCPUs, summing to 36 s.", "Its runs, timed or not, include those on the perfect crystal, and any on an element, but not those behind its hull of competing phases."]}}